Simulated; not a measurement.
{"guest": "Cl", "face": "CoSi₂(111)", "about": "Cl in place of Si, from the face inwards. That bears on whether it gathers at the face of a growing film of CoSi2, or is buried in it. The face was cut from the crystal with a = 5.35 Å, with Si outermost. ", "method": "Plane-wave PAW DFT in VASP 6.6.1, with its usual datasets at 450 eV. rev-vdW-DF2 made the structures, from the proposals of the learned potential PET-MAD. RPBE, BEEF-vdW and r²SCAN+rVV10 are single points on those, with all lengths scaled to each one's own lattice. The face is an ideal one, in a small cell with no other defect, and energies are electronic unless they say otherwise. The slab is Co16Si32, 10.7 Å thick with its lowest 12 atoms held, in a cell of 0.50 nm² by 24.3 Å. Its k-mesh is 3×3 for structures and 5×5 for energies, which are extrapolated from a Gaussian smearing of 0.2 eV, and have a dipole correction. The slab's runs have no spin, and each state was tested for a magnet from one start in rev-vdW-DF2. Against rev-vdW-DF2's, lengths are +0.7% in RPBE, +0.2% in BEEF-vdW, -0.7% in r²SCAN+rVV10. The guest is counted from HCl less ½ H2, in the gas, and the atom that it replaces from solid Si, which needn't be in equilibrium with this compound.", "search": "One Si atom was replaced in each of 4 of its planes. At each site, PET-MAD relaxed 32 starts up to 1.5 Å off the site, and DFT the lowest one or two that stayed within 2.4 Å of it and left the other atoms on theirs. Any structure in which whole planes of the film had slid was set aside, even if lower, since these values are for the unfaulted film. The guest may be lower between the atoms, on top of the face, or where a neighbour has filled the site, none of which is sought here, and nor is any barrier.", "known_errors": ["Our check against measurements, mostly quoted ones, had only lone atoms in pure metals, with no halogen and only two on a lattice site. It added the interstitials' zero-point energies. For the deepest H's energy against the enthalpy of solution in the bulk, in 14 cases (H), rev-vdW-DF2 was off by a mean 0.11 eV (24% of their mean size), and by 21% in the changes between them, which met our mark. The first figure is 42% in RPBE, 52% in BEEF-vdW and 23% in r²SCAN+rVV10. For the face's state against the deepest, beside the enthalpy of segregation, in 15 cases (C, S, Si and H), rev-vdW-DF2 was off by a mean 0.29 eV (23% of their mean size), and by 56% in the changes between them, which missed our mark. The first figure is 25% in RPBE, 25% in BEEF-vdW and 30% in r²SCAN+rVV10. Those on a lattice site were off by 0.70 eV (50%) and 0.75 eV (79%), against measurements that we had marked beforehand as weak.", "In random samples, the differences between a case's states and tops moved by a mean 0.01 eV (1% of their mean size) and at most 0.10 eV, in 174 cases, with two more k-points each way in rev-vdW-DF2. Lone atoms' formation energies then moved by a mean 0.01 eV (1% of their mean size) and at most 0.14 eV, in 171 cases. The Bader charges' grid wasn't tested.", "Our DFT code, a second code with its own datasets, differed on the energies between states and tops by a mean 0.02 eV (1% of their mean size) and at most 0.14 eV, in 122 cases, and in r²SCAN+rVV10 by a mean 0.02 eV (1% of their mean size) and at most 0.15 eV, in 122 cases. It didn't repeat the formation energies.", "On lattice sites, a larger slab moved those differences in rev-vdW-DF2 by a mean 0.11 eV (13% of their mean size) and at most 0.53 eV, in 18 cases, and the formation energies by a mean 0.09 eV (5% of their mean size) and at most 0.59 eV, in 20 cases.", "Between the atoms, a larger slab moved those differences in rev-vdW-DF2 by a mean 0.08 eV (4% of their mean size) and at most 0.37 eV, in 9 cases, and the formation energies by a mean 0.05 eV (4% of their mean size) and at most 0.20 eV, in 9 cases.", "With three times the starts, on the same potential, 1 of 119 states and 1 of 15 tops were new or over 0.05 eV lower."], "sites": [{"site_under_the_outermost_atoms_Å": 0.0, "the_guest_lies": "in the site", "formation_energy_eV": {"rev-vdW-DF2": 0.22, "RPBE": 0.64, "BEEF-vdW": 0.26, "r²SCAN+rVV10": 0.24, "range": "0.42 eV, 124% of their mean size", "signs": "agree"}, "energy_over_that_at_6.1_Å_eV": {"rev-vdW-DF2": -2.77, "RPBE": -2.98, "BEEF-vdW": -3.07, "r²SCAN+rVV10": -3.35, "range": "0.58 eV, 19% of their mean size", "signs": "agree"}, "in_rev-vdW-DF2": {"move_off_the_site_Å": 0.65, "height_over_the_clean_face's_outermost_atoms_Å": 0.65, "nearest_neighbours_Å": {"Co": [2.48, 2.48, 2.48]}, "bader_charge_e": -0.49, "largest_move_of_a_film_atom_Å": 0.09, "it_and_its_neighbours_Å": "Cl 0.00 0.00 0.65; Co 1.84 1.06 -0.63; Co -1.84 1.06 -0.63; Co 0.00 -2.13 -0.63"}}, {"site_under_the_outermost_atoms_Å": 1.5, "the_guest_lies": "in the site", "formation_energy_eV": {"rev-vdW-DF2": 3.02, "RPBE": 3.73, "BEEF-vdW": 3.38, "r²SCAN+rVV10": 3.48, "range": "0.71 eV, 21% of their mean size", "signs": "agree"}, "energy_over_that_at_6.1_Å_eV": {"rev-vdW-DF2": 0.03, "RPBE": 0.11, "BEEF-vdW": 0.05, "r²SCAN+rVV10": -0.1, "range": "0.21 eV, of values near zero", "signs": "differ"}, "in_rev-vdW-DF2": {"move_off_the_site_Å": 0.08, "height_over_the_clean_face's_outermost_atoms_Å": -1.38, "nearest_neighbours_Å": {"Co": [2.3, 2.31, 2.31, 2.31], "Si": [2.77, 2.77, 2.77]}, "bader_charge_e": -0.51, "largest_move_of_a_film_atom_Å": 0.2, "it_and_its_neighbours_Å": "Cl 0.00 0.00 -1.38; Co 0.00 0.00 -3.68; Co -1.90 -1.09 -0.63; Co 1.90 -1.09 -0.63; Co 0.00 2.19 -0.63; Si 0.00 -2.31 0.15; Si -2.00 1.16 0.15; Si 2.00 1.16 0.15"}}, {"site_under_the_outermost_atoms_Å": 4.5, "the_guest_lies": "in the site", "formation_energy_eV": {"rev-vdW-DF2": 2.96, "RPBE": 3.6, "BEEF-vdW": 3.3, "r²SCAN+rVV10": 3.55, "range": "0.64 eV, 19% of their mean size", "signs": "agree"}, "energy_over_that_at_6.1_Å_eV": {"rev-vdW-DF2": -0.02, "RPBE": -0.02, "BEEF-vdW": -0.03, "r²SCAN+rVV10": -0.03, "range": "0.01 eV, of values near zero", "signs": "too near zero to tell"}, "in_rev-vdW-DF2": {"move_off_the_site_Å": 0.04, "height_over_the_clean_face's_outermost_atoms_Å": -4.58, "nearest_neighbours_Å": {"Co": [2.28, 2.38, 2.38, 2.38], "Si": [2.75, 2.75, 2.75]}, "bader_charge_e": -0.5, "largest_move_of_a_film_atom_Å": 0.21, "it_and_its_neighbours_Å": "Cl 0.00 0.00 -4.58; Co 0.00 0.00 -6.86; Co 1.91 -1.10 -3.69; Co -1.91 -1.10 -3.69; Co 0.00 2.21 -3.69; Si 0.00 2.29 -6.10; Si 1.98 -1.14 -6.10; Si -1.98 -1.14 -6.10"}}, {"site_under_the_outermost_atoms_Å": 6.1, "the_guest_lies": "in the site", "formation_energy_eV": {"rev-vdW-DF2": 2.99, "RPBE": 3.62, "BEEF-vdW": 3.33, "r²SCAN+rVV10": 3.58, "range": "0.63 eV, 19% of their mean size", "signs": "agree"}, "in_rev-vdW-DF2": {"move_off_the_site_Å": 0.15, "height_over_the_clean_face's_outermost_atoms_Å": -5.95, "nearest_neighbours_Å": {"Co": [2.28, 2.39, 2.39, 2.39], "Si": [2.75, 2.75, 2.75]}, "bader_charge_e": -0.5, "largest_move_of_a_film_atom_Å": 0.17, "it_and_its_neighbours_Å": "Cl 0.00 0.00 -5.95; Co 0.00 0.00 -3.66; Co 0.00 -2.22 -6.83; Co 1.92 1.11 -6.83; Co -1.92 1.11 -6.83; Si 0.00 -2.29 -4.41; Si 1.98 1.14 -4.41; Si -1.98 1.14 -4.41"}}], "doubts": ["Some of these results are doubtful; see the notes after them."], "notes_on_the_results": {"doubts": ["The state at 1.5 Å isn't the lowest that was found. A structure with the guest over 2.4 Å from the site lies 1.88 eV lower, in rev-vdW-DF2 on the structures' mesh, and such structures weren't sought for themselves."]}, "run_times": ["rev-vdW-DF2 single points on a crystal at several volumes in VASP, 2 runs (2 to 3 atoms): 390 to 395 s each on 16 vCPUs (AMD EPYC).", "RPBE single points on a crystal at several volumes in VASP, 2 runs (2 to 3 atoms): 23 to 37 s each on 16 vCPUs (AMD EPYC).", "BEEF-vdW single points on a crystal at several volumes in VASP, 2 runs (2 to 3 atoms): 395 to 445 s each on 16 vCPUs (AMD EPYC).", "r²SCAN+rVV10 single points on a crystal at several volumes in VASP, 2 runs (2 to 3 atoms): 148 to 367 s each on 16 vCPUs (AMD EPYC).", "a search with the learned potential PET-MAD, 5 runs (48 atoms): 36 to 52 s each on 16 vCPUs (AMD EPYC).", "rev-vdW-DF2 relaxation of a slab in VASP, with the learned potential PET-MAD choosing the steps, 7 runs (48 atoms): 233 to 1,409 s each on 16 vCPUs (AMD EPYC, Intel Xeon).", "rev-vdW-DF2 single point on a slab in VASP, with Bader's charges by critic2, 5 runs (48 atoms): 391 to 617 s each on 16 vCPUs (AMD EPYC).", "RPBE, BEEF-vdW and r²SCAN+rVV10 single points on a slab in VASP, 5 runs (48 atoms): 1,136 to 2,050 s each on 16 vCPUs (AMD EPYC, Intel Xeon).", "rev-vdW-DF2 test for spin in VASP, 5 runs (48 atoms): 465 to 651 s each on 16 vCPUs (AMD EPYC, Intel Xeon).", "rev-vdW-DF2 relaxation of a molecule, and its single points in four functionals, in VASP, 2 runs (2 atoms): 132 to 182 s each on 16 vCPUs (AMD EPYC)."]}